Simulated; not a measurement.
{"formula": "Sr4AuBi2Sb2", "space_group": "C2/m", "property": "Mössbauer parameters", "of": {"nucleus": "121Sb"}, "method": {"name": "r²SCAN+rVV10", "program": "dft", "known_error": "In our tests its isomer shifts missed 16 measured ones by 0.5 mm/s on average, and its quadrupole couplings missed 83 measured ones of various elements, three of them Sb's, by 10% in the median."}, "notes": ["The parameters are for atoms at rest. Velocities are for the γ ray of 37.13 keV. The coupling is eQVzz, for the ground level's tabulated quadrupole moment Q of −543 mb (Stone, IAEA, INDC(NDS)-0833, 2021).", "The isomer shift is against InSb, from the density at the nucleus by a straight line that is fitted to the measured shifts of 16 sites. In our tests that line put InSb itself at +0.47 mm/s, and not at zero. How well it ranks similar crystals hasn't been tested.", "Spin–orbit coupling is left out, which can move the gradients at and beside Au, Bi and Sb. In our tests it moved some heavy elements' by next to nothing, and Bi's in Bi₂Se₃ by over half."], "structure": {"cell": {"a": 13.44, "b": 8.919, "c": 5.235, "beta": 92.76}, "sites": [["Sr", "8j", 0.1328, 0.2441, 0.7429], ["Au", "2a", 0, 0, 0], ["Bi", "4i", 0.437, 0, 0.746], ["Sb", "4i", 0.1766, 0, 0.256]], "relaxed_in": "r²SCAN+rVV10", "starting_structure": "a calculated one from the Alexandria database"}, "values": {"sites": {"Sb": {"isomer_shift_mm_per_s": 1.0, "quadrupole_coupling_mm_per_s": -8.98, "Vzz_1e21_V_per_m2": 20.5, "asymmetry": 0.1, "Vzz_axis": "towards a neighbouring Au"}}}, "ground_state": {"method": "r²SCAN+rVV10", "program": "dft", "energy_above_hull_meV_per_atom": 114, "magnetic_order": "none"}, "notes_on_the_results": {"notes": ["By Löwdin's projections, Sb's valence shell holds 1.54 s and 3.99 p electrons, of which the p orbital along the axis of Vzz holds 1.17 electrons, and the two across it 1.41 each on average. These counts move charge from anions to cations, so they compare only between sites with like neighbours, and to about 0.03 electron. In our tests such counts followed large changes of a gradient, but not always those of about 10%. In a few test crystals an s electron was worth about −19 mm/s of shift, and a p electron +1.", "The remaining notes are on the crystal's structure and ground state.", "Spin–orbit coupling takes the ground state's density of states at the Fermi level from 0.09 to 0.11 per eV per atom."]}, "run_times": {"this_property": ["r²SCAN+rVV10 single point with electric field gradients, 2 runs (9 atoms): 15 s (588 k-points) and 27 s (1,300 k-points) on 16 vCPUs (AMD EPYC).", "r²SCAN+rVV10 single point (9 atoms, 288 k-points): 14 s on 16 vCPUs (AMD EPYC).", "Together these used 15 vCPU-minutes."]}}